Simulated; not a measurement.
{"formula": "La2ZnAs4", "space_group": "I-4m2", "property": "optical response and colour of a metal", "method": {"name": "r²SCAN", "program": "dft", "known_error": "In our tests on 21 metals, its reflectance near 633 nm missed the measured one by 4 percentage points in the median, but by 19 to 28 in copper, TiN and AuAl₂, and in an earlier test by 38 in VN."}, "notes": ["The spectrum is that of independent particles, without local fields or spin–orbit coupling. The free electrons' damping isn't calculated, but taken as 0.1 eV. The transitions between bands are smeared by 0.1 eV, and their lifetimes, which would smooth peaks and dips, are left out.", "A reflectance is a flat surface's at normal incidence, and the colour is that of its mirror reflection in daylight. They and ε are means over polarisations. The film is free-standing and has that mean ε, and the sunlight is AM1.5G. The sphere is far smaller than the wavelength, and a value for a range is a mean over photon energy. The dip is the lowest clear local minimum from 390 to 750 nm, and its place is only rough.", "r²SCAN misplaces the f levels of La, so the transitions from or to them are unreliable.", "The lowest plasmon is taken as the first energy at which ε₁ rises through zero with an ε₂ under 2, or under 5 if that zero is sharp. The strongest peak of energy loss can lie far higher. Over 8 eV ε₁ often grazes zero, so the plasmon can be many eV wide, and another zero could have counted. Its energy hasn't been tested against measurement."], "values": {"unscreened_plasma_energy_of_free_electrons_eV": 4.48, "least_unscreened_plasma_energy_over_polarisations_eV": 0.52, "polarisation_of_plasmon_and_onset": "across c", "lowest_plasmon_eV": 14.68, "interband_onset_eV": null, "reflectance_percent": {"450 nm": 38, "550 nm": 35, "633 nm": 35, "650 nm": 35}, "permittivity_at_633_nm": {"ε1": 5.7, "ε2": 7.4}, "dip_in_reflectance": {"wavelength_nm": 520, "reflectance_percent": 34}, "interband_ε2": {"0.5 eV": 21, "0.75 eV": 23, "1 eV": 13, "1.25 eV": 8.0, "1.5 eV": 6.4, "2 eV": 7.3, "3 eV": 13, "5 eV": 8.9}, "colour_CIELAB": {"L*": 66, "a*": 3, "b*": -4, "C*": 5}, "sunlight_absorbed_by_an_opaque_piece_percent": 51, "daylight_through_a_10_nm_film_percent": 45, "width_of_hyperbolic_range_eV": 1.18, "absorption_of_a_small_sphere_in_water_um2_per_um3": {"400 to 700 nm": 13, "700 to 1350 nm": 8.4}, "mean_interband_ε2_from_800_to_2500_nm": 14}, "structure": {"cell": {"a": 4.02, "c": 20.723}, "sites": [["La", "4e", 0, 0, 0.1202], ["Zn", "2c", 0, 0.5, 0.25], ["As", "4e", 0, 0, 0.3221], ["As", "4f", 0, 0.5, 0.0004]], "relaxed_in": "r²SCAN", "starting_structure": "a calculated one from the Materials Project"}, "ground_state": {"method": "r²SCAN", "program": "dft", "energy_above_hull_meV_per_atom": 66, "magnetic_order": "none"}, "notes_on_the_results": {"notes": ["The free electrons' plasma energy is 4.48 eV (5.5 across c and 0.5 along c). The plasmon is given for light polarised across c, where the crystal conducts best. That polarisation's ε₁ first rises through zero at 1.82 eV, but with an ε₂ of 7.4 that is too damped to count as a plasmon. The lowest zero that is sharp, or has little loss, is the plasmon at 14.68 eV.", "Up to 8 eV, the mean ε₂ of the transitions between bands has a local peak of 16 at 3.7 eV. For light polarised across c, the ε₂ of the transitions between bands is already over 1 at 0.3 eV, the lowest energy that is looked at, so no onset is given. A clear window, in which it stays under 1 just above the plasmon, is looked for only where the plasmon lies under 5 eV.", "Between 0.5 and 5 eV, a small sphere of it in water absorbs with its most prominent peak at 1.68 eV, where its cross-section for each volume is 18 μm² per μm³ and ε is −2.7 + 6.9i for the polarisation that absorbs most. By 5 eV that cross-section has risen further, to 56. The sphere's plasmon needs ε₁ near −3.5 and a small ε₂.", "From 0.3 eV, the lowest energy that is looked at, to 1.48 eV the crystal is hyperbolic: ε₁ is negative for one polarisation and positive for another, and in both larger in size than ε₂. The loss matters least at 0.36 eV, where ε is −202 + 86i across c and 14 + 4.1i along c. Its upper end is set by the negative ε₁, and just beyond it ε is −7.9 + 8.0i across c."]}, "run_times": {"this_property": ["r²SCAN single point with independent-particle optics (7 atoms, 512 k-points, 120 bands, k·p interpolation between the k-points): 2.8 min on 4 vCPUs (Intel Xeon)."]}}